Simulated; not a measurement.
{"formula": "EuNi12B6", "space_group": "R-3m", "property": "plasma frequency and Fermi velocity", "method": {"name": "r²SCAN", "program": "The DFT code and BoltzTraP2 26.3.1", "known_error": "In our tests on 28 metals, its plasma frequencies missed the measured ones by 13% in the median and were mostly too high, most of all in the magnets Fe and FeSn, at 1.7 and 2.6 times the measured."}, "notes": ["BoltzTraP2 interpolated the bands from 3984 irreducible k-points. The sums over the Fermi surface are at 300 K, without spin–orbit coupling. The plasma frequency is Drude's, unscreened. All electrons are taken to have one mean free path λ, which isn't calculated. Correlations that make electrons heavier are left out.", "These are the figures of the magnetic order that is given, and can change much with that order.", "The remaining notes are on the crystal's structure and ground state.", "r²SCAN puts Eu's filled 4f levels too high, which narrows the gap of a compound of divalent Eu or closes it, and its volume can be 5% too small. It also binds trivalent Eu too weakly, by about 0.6 eV for each Eu atom beyond its usual error, in our test against measurement.", "r²SCAN can choose the wrong magnetic order in a metal."], "caution": "The crystal's structure or ground state is in some doubt; see the notes after the results.", "values": {"plasma_frequency_eV": 2.72, "rms_fermi_velocity_1e5_m_per_s": 2.41, "resistivity_times_mean_free_path_1e-16_ohm_m2": 17.5, "lowest_plasma_frequency_eV": 2.6, "highest_plasma_frequency_eV": 2.93, "resistivity_times_mean_free_path_along_best_axis_1e-16_ohm_m2": 15.3, "resistivity_times_mean_free_path_along_worst_axis_1e-16_ohm_m2": 18.8}, "structure": {"cell": {"a": 9.476, "c": 7.351}, "sites": [["Eu", "3a", 0, 0, 0], ["Ni", "18g", 0.3684, 0, 0.5], ["Ni", "18h", 0.0902, 0.9098, 0.3685], ["B", "18h", 0.1428, 0.8572, 0.624]], "relaxed_in": "r²SCAN", "starting_structure": "a measured one from the Crystallography Open Database"}, "ground_state": {"method": "r²SCAN", "program": "dft", "energy_above_hull_meV_per_atom": 0, "magnetic_order": "antiferromagnetic", "kind_of_order_is_decided_in_this_method": false}, "notes_on_the_results": {"notes": ["The plasma frequency is 2.60 eV in the ab plane and 2.93 along c, with a root mean square of 2.72. On their own k-mesh, these sums have 0.49 states per eV and atom at the Fermi level.", "The resistivity times λ is 18.8 × 10⁻¹⁶ Ω m² in the ab plane and 15.3 along c, with a harmonic mean of 17.5.", "The remaining notes are on the crystal's structure and ground state.", "Learned potentials relaxed some other structures of this formula and put them higher, and DFT didn't calculate them, so one may still be lower.", "The magnetic order is undecided, since the lowest states are too close to rank with confidence."]}, "run_times": {"this_property": ["r²SCAN single point with band energies, 48 runs (38 atoms, 320 k-points, spin-polarised): from 82 s (bands at 31 k-points) to 4.8 min (bands at 160 k-points) on 16 vCPUs, summing to 2.2 h.", "BoltzTraP2, band interpolation and Boltzmann transport, 5 runs (38 atoms, 40 bands): from 5 s (31 irreducible k-points) to 22 s (1,243 irreducible k-points) on 4 vCPUs (AMD EPYC), summing to 48 s.", "BoltzTraP2, band interpolation and Boltzmann transport (38 atoms, 40 bands, 3,984 irreducible k-points): 95 s on 32 vCPUs (Intel Xeon).", "Together these used 35 vCPU-hours."]}}